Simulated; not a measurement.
{"material": "amorphous Si₀.₉Al₀.₁O₁.₄₂N₀.₃₅ on 4H-SiC", "family": "amorphous insulators on GaN and silicon carbide", "design": {"channel": "4H-SiC", "host": "Si", "guest": "Al", "share": 0.1, "nitrogen": 0.2}, "what": "band alignment of amorphous Si₀.₉Al₀.₁O₁.₄₂N₀.₃₅ on 4H-SiC(0001)", "method": "The line-up is the mean of 10 stacks in r²SCAN, and the insulator's edges are the median of 6 vibrating cells in dielectric-dependent PBE0. All were quenched with the learned potential PET-MAD. The channel's edges are HSE06's, with spin–orbit coupling. The code is our DFT code, but for the channel's lattice and spin–orbit shift and the permittivity, which are VASP's. The interfaces are abrupt, with no interlayer. A stack has a gap if r²SCAN gives it over 0.3 eV at its one k-point. The others are averaged in, and the barriers are unsound if they are the majority. The optical permittivity is from r²SCAN in VASP.", "check_against_measurements": {"summary": "Barriers for holes were compared with 18 photoemission values from three groups, mostly of simple oxides on GaN. A change of insulator within one group's values was 0.63 eV off, against 1.03 eV for predicting no change, but among the metal oxides alone it was hardly better than predicting no change. Barriers for electrons failed the same check (1.6 eV off, no better than no change), and oxynitrides, the interface's own dipole and the other properties are unchecked.", "properties": {"barrier for holes": {"bar": "missed, with an error in a change of 0.63 eV, where 0.5 was allowed and predicting no change gives 1.03", "least_change_taken_as_resolved": "0.65 eV"}}, "failed": {"barrier for electrons": "an error in a change of 1.63 eV, against a bar of 0.50 and 1.60 for predicting no change"}}, "known_limit": "Against 12 measured cases on GaN and SiC, ten of this method's conduction edges were within about 0.8 eV, as often high as low. MgO's was about 3 eV too low, and that of an oxide of Al and Ti 1.5 eV too high. So a change in the barrier for electrons between insulators was no better than predicting none.", "caveats": ["By our own rule, a cell is partly crystallised if its cations' strongest Bragg peak is over half a perfect crystal's. Glassy ones have 0.15 to 0.4 of it, and some lie between.", "The hybrid's gaps of these glasses can miss those of real films by about 2 eV either way. Silica's is 9.9 eV against a measured 8.9 (Afanas'ev and Stesmans, 2000), and MgO's barriers on GaN are 2.3 eV for holes and 0.1 for electrons, against a measured 1.2 and 2.8 (Supardan and colleagues, 2019)."], "against_photoemission": "This very pair wasn't compared. In the check's SiO₂ on 4H-SiC, the insulator's conduction edge over the channel's valence edge is 0.13 eV above one group's measured value, and the barrier for holes is 0.88 eV above one group's measured value. Nitrogen moves the valence edge, and this design may miss by another amount.", "percent_of_stacks_with_a_gap": 70.0, "channel_gap_ev": 3.137, "values": {"electron_barrier_ev": 2.629, "hole_barrier_ev": 1.443, "insulator_gap_ev": 7.209, "density_g_cm3": 2.387, "optical_permittivity": 2.466}, "standard_errors_of_sampling": {"electron_barrier_ev": 0.251, "hole_barrier_ev": 0.318, "insulator_gap_ev": 0.352, "density_g_cm3": 0.028, "optical_permittivity": 0.016}, "partly_crystallised_but_counted_with_the_rest": {"stacks": "0 of 10", "cells_of_the_glass": "0 of 6"}, "definitions": "The barrier for holes is the channel's valence edge less the insulator's, and that for electrons is the insulator's conduction edge less the channel's. By our own rule, the glass's valence edge passes over one filled level for every 20 anions, which in oxides usually puts it 0.2 to 0.7 eV under the highest, and with nitrogen can put it further. Its conduction edge passes over up to as many empty levels that are spread over fewer than ten atoms.", "run_times": ["r²SCAN and HSE06 on the channel's crystal in our DFT code (8 atoms): 8 s on 16 vCPUs (Intel Xeon).", "melt, quench and vibrations of the glass with PET-MAD, 6 runs (119 atoms): 1,418 to 2,712 s each on 4 vCPUs (AMD EPYC, Intel Xeon).", "r²SCAN relaxation of the glass in our DFT code, 6 runs (119 atoms): 96 to 355 s each on 16 vCPUs (AMD EPYC, Intel Xeon).", "levels of the glass in our DFT code, once with HSE06 and twice with dielectric-dependent PBE0, 6 runs (119 atoms): 161 to 348 s each on 16 vCPUs (AMD EPYC, Intel Xeon).", "melt and quench of the insulator on the channel with PET-MAD, 10 runs (290 atoms): 1,422 to 2,674 s each on 16 vCPUs (AMD EPYC).", "r²SCAN relaxation of the stack in our DFT code, 10 runs (386 atoms): 155 to 430 s each on 16 vCPUs (Intel Xeon)."]}